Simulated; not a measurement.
{"formula": "Mg3Hf5", "space_group": "Pmm2", "property": "electric field gradients and quadrupole couplings", "method": {"name": "r²SCAN", "program": "dft", "known_error": "In our tests on 74 crystals, 83 quadrupole couplings of various elements lay typically 10% from the measured ones, and within 25% four times in five, though small ones can be far off."}, "notes": ["The gradients are for atoms at rest. Vzz is the tensor's principal value of largest size. A coupling is the size of eQVzz/h, for the isotope's tabulated quadrupole moment Q (Stone, IAEA, INDC(NDS)-0833, 2021). A site's number counts its element's sites in the structure's order.", "Spin–orbit coupling is left out, which can move the gradients at and beside Hf. In our tests it moved some heavy elements' by next to nothing, and Bi's in Bi₂Se₃ by over half."], "caution": "Some of these results are doubtful; see the notes after them.", "values": {"sites": {"Mg1": {"Vzz_1e21_V_per_m2": -1.27, "asymmetry": 0.59, "Vzz_axis": "along b (towards a neighbouring Hf)", "isotope": "25Mg", "quadrupole_coupling_size_MHz": 6.13, "highest_NQR_line_MHz": 1.73}, "Mg2": {"Vzz_1e21_V_per_m2": -0.82, "asymmetry": 0.75, "Vzz_axis": "at 73° to its shortest bond (to Mg)", "isotope": "25Mg", "quadrupole_coupling_size_MHz": 3.95, "highest_NQR_line_MHz": 1.09}, "Hf1": {"Vzz_1e21_V_per_m2": 6.4, "asymmetry": 0.04, "isotope": "177Hf", "quadrupole_coupling_size_MHz": 521, "highest_NQR_line_MHz": 112}, "Hf2": {"Vzz_1e21_V_per_m2": 8.15, "asymmetry": 0.9, "isotope": "177Hf", "quadrupole_coupling_size_MHz": 664, "highest_NQR_line_MHz": 130}, "Hf3": {"Vzz_1e21_V_per_m2": -19.6, "asymmetry": 0.08, "isotope": "177Hf", "quadrupole_coupling_size_MHz": 1599, "highest_NQR_line_MHz": 342}, "Hf4": {"Vzz_1e21_V_per_m2": 8.52, "asymmetry": 0.5, "isotope": "177Hf", "quadrupole_coupling_size_MHz": 695, "highest_NQR_line_MHz": 145}}}, "structure": {"cell": {"a": 3.17, "b": 6.341, "c": 8.844}, "sites": [["Mg", "1a", 0, 0, 0], ["Mg", "2h", 0.5, 0.2529, 0.2439], ["Hf", "1a", 0, 0, 0.5007], ["Hf", "1b", 0, 0.5, 0.5058], ["Hf", "1b", 0, 0.5, 0.9873], ["Hf", "2h", 0.5, 0.2582, 0.7443]], "relaxed_in": "r²SCAN", "starting_structure": "a calculated one from the Alexandria database"}, "ground_state": {"method": "r²SCAN", "program": "dft", "energy_above_hull_meV_per_atom": 69, "magnetic_order": "none"}, "notes_on_the_results": {"notes": ["At Hf1, Hf2, Hf3 and Hf4, a coarser mesh of k-points may change the gradient by up to a quarter, or by 0.04 × 10²¹ V/m² where it is small.", "Where the asymmetry is near 1, Vzz's sign and axis say little."]}, "run_times": {"this_property": ["r²SCAN single point with electric field gradients, 2 runs (8 atoms): 23 s (980 k-points) and 57 s (2,240 k-points) on 16 vCPUs."]}}